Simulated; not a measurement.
{"formula": "PrP3O9", "space_group": "C222_1", "property": "dielectric response", "method": {"name": "r²SCAN perturbation theory, at 0 K", "program": "our DFT code", "known_error": "In our tests against measurements, in r²SCAN, electronic permittivities of main-group and closed-shell compounds were typically 4% too high (65 crystals), and static ones under 20 were 4% off (85, mostly measured at room temperature); in oxides with 4f in the core, three electronic ones were within 7% and four static ones under 30 were 1 to 22% off."}, "notes": ["The indices and the reflectance, at normal incidence, hold well below the gap and above the vibrations, and the polarisability is by Clausius and Mossotti's relation. A single permittivity is a mean over directions, and the single index and the reflectance follow from the mean electronic permittivity. The principal indices are listed lowest first, and the birefringence is their spread.", "Tensors have x along a and y in the plane of a and b, and a Born tensor is that of the atom at its site's listed position, with a row for each direction of the field. An element's sites are numbered in the structure's order.", "The listed frequencies are harmonic, at Γ and transverse, with each degenerate set given once. Stability away from Γ wasn't calculated.", "The static permittivity is for a cell that keeps its shape, so it leaves out any part from a piezoelectric strain.", "The remaining notes are on the crystal's structure and ground state.", "Pr is calculated as trivalent, with its 4f electrons held in the core, so their moment and levels are left out. Its PAW file is pslibrary's, regenerated with an added f projector that was set by agreement with VASP.", "Pr's filled 4f level can really lie above the anions' bands, and narrow the gap greatly.", "The gap in r²SCAN is usually too narrow, unless a real 4f level lies inside it."], "caution": "The crystal's structure or ground state is in some doubt; see the notes after the results.", "values": {"static_permittivity": 6.72, "electronic_permittivity": 2.65, "ionic_permittivity": 4.08, "refractive_index": 1.63, "principal_refractive_indices": [1.596, 1.635, 1.65], "birefringence": 0.054, "reflectance_below_the_gap": 0.057, "electronic_polarisability_Å3_per_formula_unit": 15.1, "static_permittivity_tensor": [[7.09, 0, 0], [0, 6.13, 0], [0, 0, 6.95]], "electronic_permittivity_tensor": [[2.72, 0, 0], [0, 2.67, 0], [0, 0, 2.55]], "born_charges_e": [{"site": "Pr", "mean": 4.26, "tensor": [[4.52, 0, 0], [0, 4.41, -0.37], [0, -0.03, 3.85]]}, {"site": "P1", "mean": 3.75, "tensor": [[4.26, 0, 0], [0, 3.58, -0.31], [0, 0.55, 3.41]]}, {"site": "P2", "mean": 3.72, "tensor": [[3.66, 0.05, 0], [-0.16, 3.94, -0.49], [-0.07, 0.29, 3.57]]}, {"site": "O1", "mean": -1.76, "tensor": [[-0.9, 0, 0.06], [0, -1.17, 0], [-0.13, 0, -3.21]]}, {"site": "O2", "mean": -1.68, "tensor": [[-1.19, 0.44, -0.02], [0.48, -2.87, 0.11], [-0.06, 0.29, -0.99]]}, {"site": "O3", "mean": -1.77, "tensor": [[-2.29, -1.13, -0.22], [-1.16, -1.98, -0.15], [-0.33, -0.27, -1.02]]}, {"site": "O4", "mean": -1.63, "tensor": [[-2.27, -0.72, 0.29], [-0.62, -1.5, 0.16], [0.36, 0.17, -1.12]]}, {"site": "O5", "mean": -1.77, "tensor": [[-1.85, 0.02, -0.45], [0.02, -1.0, 0.01], [-0.4, 0.12, -2.47]]}], "infrared_active_frequencies_cm-1": [40, 42, 49, 59, 89, 105, 108, 125, 126, 141, 163, 169, 199, 208, 222, 222, 223, 268, 274, 276, 292, 320, 340, 342, 352, 362, 378, 402, 450, 461, 462, 466, 491, 496, 517, 526, 555, 555, 565, 676, 707, 764, 804, 939, 991, 998, 1048, 1074, 1105, 1131, 1146, 1157, 1165, 1174, 1266, 1273, 1280], "permittivity_that_each_adds": [0.01, 0.11, 0.03, 0.0, 0.22, 0.22, 0.01, 0.08, 0.12, 0.17, 0.01, 0.5, 0.01, 0.4, 0.32, 0.4, 0.1, 0.05, 0.0, 0.01, 0.0, 0.0, 0.03, 0.0, 0.0, 0.01, 0.0, 0.0, 0.12, 0.0, 0.18, 0.04, 0.03, 0.04, 0.11, 0.0, 0.03, 0.04, 0.04, 0.0, 0.0, 0.04, 0.0, 0.06, 0.05, 0.12, 0.04, 0.01, 0.08, 0.01, 0.07, 0.01, 0.0, 0.0, 0.06, 0.0, 0.09], "other_optical_frequencies_cm-1": [84, 151, 156, 229, 241, 287, 337, 355, 434, 463, 530, 557, 682, 741, 1050, 1089, 1201, 1276], "highest_polar_longitudinal_frequency_cm-1": 1363}, "structure": {"cell": {"a": 8.601, "b": 11.269, "c": 7.361}, "sites": [["Pr", "4a", 0.1241, 0, 0], ["P", "4a", 0.7482, 0, 0], ["P", "8c", 0.009, 0.3259, 0.5475], ["O", "4b", 0, 0.6233, 0.25], ["O", "8c", 0.0213, 0.1968, 0.9583], ["O", "8c", 0.1387, 0.3914, 0.0421], ["O", "8c", 0.1527, 0.3731, 0.4631], ["O", "8c", 0.1539, 0.0196, 0.3333]], "relaxed_in": "r²SCAN", "starting_structure": "a measured one from the Crystallography Open Database"}, "ground_state": {"method": "r²SCAN", "program": "our DFT code", "energy_above_hull_meV_per_atom": 0, "magnetic_order_without_4f_moments": "none"}, "notes_on_the_results": {"notes": ["Of the 4.08 that the ions add to the mean permittivity, 0.50 comes from the vibration at 169 cm⁻¹ (kinetic energy 61% O, 28% Pr and 11% P), 0.40 from that at 222 cm⁻¹ (77% O and 19% Pr) and 0.40 from that at 208 cm⁻¹ (59% O and 32% Pr). The lowest vibration that adds 0.1 or more is at 42 cm⁻¹ (48% O, 31% Pr and 21% P), and adds 0.11. The polar vibrations' mean frequency, weighted by what each adds and taken over inverse squares, is 146 cm⁻¹.", "The lowest optical vibration's kinetic energy is 92% O, and the highest one's 55% O and 45% P.", "The remaining notes are on the crystal's structure and ground state.", "Learned potentials relaxed some other structures of this formula and put them higher, and DFT didn't calculate them, so one may still be lower."]}, "run_times": {"this_property": ["Our DFT code, r²SCAN DFPT Γ-point phonons, permittivity and Born charges with their ground state (26 atoms, 36 k-points, 48-point k-mesh for the field's response in a reduced basis): 10 min on 16 vCPUs (AMD EPYC)."]}}